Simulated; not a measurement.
{"formula": "Cs2ReCl6", "space_group": "Fm-3m", "property": "altermagnetism and spin splitting", "method": {"name": "r²SCAN+rVV10", "program": "dft", "known_error": "Its classing of a given order agreed with a second analysis for all 137 antiferromagnets in our tests, so it is as sure as the calculated order and structure."}, "notes": ["The values leave out spin–orbit coupling.", "The remaining notes are on the crystal's structure and ground state.", "Without a U, the gap in r²SCAN+rVV10 of a compound with moments on an open d shell can be several times too narrow.", "The magnetic orders were compared without spin–orbit coupling, which is strong on Re, and can change which is lowest.", "r²SCAN+rVV10 can choose the wrong magnetic order, or give one to a crystal that really has none."], "values": {"is_altermagnet": false, "largest_spin_moment_within_a_sphere_μB": 1.83}, "structure": {"cell": {"a": 10.168}, "sites": [["Cs", "8c", 0.25, 0.25, 0.25], ["Re", "4a", 0, 0, 0], ["Cl", "24e", 0.233, 0, 0]], "relaxed_in": "r²SCAN+rVV10", "starting_structure": "a measured one from the Crystallography Open Database"}, "ground_state": {"method": "r²SCAN+rVV10", "program": "dft", "energy_above_hull_meV_per_atom": 0, "magnetic_order": "antiferromagnetic"}, "notes_on_the_results": {"notes": ["In the calculated order, spins are opposed in 2/3 of the Re–Re pairs at 7.19 Å and in none at 10.17 Å. The real crystal's pattern can be another.", "It isn't an altermagnet, since a translation takes one spin's atoms to the other's, which makes the two spins' bands the same at every k-point. None of the orders that were searched is one."]}}